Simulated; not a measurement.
{"formula": "Cs2Li2CdCl6", "space_group": "C2/m", "property": "band gap", "method": {"name": "HSE06, without phonons or spin–orbit coupling, but for the values that name the coupling", "program": "dft"}, "notes": ["Coordinates of k are in the reciprocal axes of the conventional cell."], "values": {"band_gap_eV": 5.27, "gap_type": "direct", "valence_top_at": "Γ", "conduction_bottom_at": "Γ", "least_direct_gap_eV": 5.27, "band_gap_with_spin_orbit_eV": 5.27}, "structure": {"cell": {"a": 12.863, "b": 7.32, "c": 7.451, "beta": 117.68}, "sites": [["Cs", "4i", 0.2237, 0, 0.6865], ["Li", "4i", 0.4212, 0, 0.2471], ["Cd", "2a", 0, 0, 0], ["Cl", "4i", 0.2334, 0, 0.1779], ["Cl", "8j", 0.0211, 0.245, 0.2692]], "relaxed_in": "r²SCAN+rVV10", "starting_structure": "a calculated one from the Alexandria database"}, "ground_state": {"method": "r²SCAN+rVV10", "program": "dft", "energy_above_hull_meV_per_atom": 61, "band_gap_eV": 4.46, "magnetic_order": "none"}, "notes_on_the_results": {"notes": ["The valence bands are as high at the zone-boundary point k = (1, 0, 0), to within 0.01 eV.", "Spin–orbit coupling doesn't change the gap in r²SCAN on this structure, and so is taken not to change HSE06's."], "on_the_method": {"known_error": "In our tests on ten ionic halides to which it gave 4 to 6 eV, HSE06 was 1.1 to 2.6 eV narrower than the measured band gap."}}, "run_times": {"this_property": ["HSE06 single point with band energies (11 atoms, 3×3×3 k-mesh, bands at 5 k-points): 64 s on 16 vCPUs (Intel Xeon).", "r²SCAN single point, 2 runs (11 atoms): 13 s (30 k-points) and 27 s (120 k-points) on 4 vCPUs (Intel Xeon).", "r²SCAN single point with band energies (11 atoms, 30 k-points, bands at 75 k-points): 11 s on 16 vCPUs (Intel Xeon).", "r²SCAN single point with band energies (11 atoms, 30 k-points, bands at 10 k-points): 7 s on 4 vCPUs (Intel Xeon).", "r²SCAN+SOC single point with band energies (11 atoms, 30 k-points, with a search for the band edges over many further k-points): 23 s on 16 vCPUs (Intel Xeon).", "Together these used 29 vCPU-minutes.", "Of these, the runs added for a study of the band edges with spin–orbit coupling (methods run: r²SCAN, r²SCAN+SOC) used 12 vCPU-minutes.", "A calculation may also rest on runs that weren't added for it."]}}